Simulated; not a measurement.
{"formula": "CsBiBrF3", "space_group": "C2/m", "property": "electric field gradients and quadrupole couplings", "method": {"name": "r²SCAN", "program": "dft", "known_error": "In our tests on 74 crystals, 83 quadrupole couplings of various elements lay typically 10% from the measured ones, and within 25% four times in five, though small ones can be far off."}, "notes": ["The gradients are for atoms at rest. Vzz is the tensor's principal value of largest size. A coupling is the size of eQVzz/h, for the isotope's tabulated quadrupole moment Q (Stone, IAEA, INDC(NDS)-0833, 2021, and for Bi arXiv:2503.19488). A site's number counts its element's sites in the structure's order. The gradients are calculated with harder PAW data than usual, which can change the gradients at elements other than Bi by about a tenth.", "Spin–orbit coupling is left out, which can move the gradients at and beside Bi. In our tests it moved some heavy elements' by next to nothing, and Bi's in Bi₂Se₃ by over half.", "The remaining notes are on the crystal's structure and ground state.", "Without spin–orbit coupling, the gap in r²SCAN of a compound of Pb, Bi or Po can be far wider than the real one, as it is in PbTe and Bi₂Te₃.", "With spin–orbit coupling a gap in r²SCAN is usually too narrow, so it needn't be nearer the real one than the gap without."], "caution": "Some of these results are doubtful; see the notes after them.", "structure": {"cell": {"a": 19.246, "b": 4.337, "c": 7.137, "beta": 99.66}, "sites": [["Cs", "4i", 0.0529, 0, 0.2589], ["Bi", "4i", 0.347, 0, 0.1874], ["Br", "4i", 0.2839, 0, 0.7681], ["F", "4i", 0.1183, 0, 0.8099], ["F", "4i", 0.4179, 0, 0.4486], ["F", "4i", 0.4374, 0, 0.0619]], "relaxed_in": "r²SCAN", "starting_structure": "a calculated one from the Alexandria database"}, "values": {"sites": {"Cs": {"Vzz_1e21_V_per_m2": -4.05, "asymmetry": 0.79, "isotope": "133Cs", "quadrupole_coupling_size_MHz": 0.336, "highest_NQR_line_MHz": 0.067}, "Bi": {"Vzz_1e21_V_per_m2": -39.8, "asymmetry": 0.9, "Vzz_axis": "at 32° to its shortest bond (to F)", "isotope": "209Bi", "quadrupole_coupling_size_MHz": 406, "highest_NQR_line_MHz": 63.1}, "Br": {"Vzz_1e21_V_per_m2": 8.02, "asymmetry": 0.14, "isotope": "79Br", "quadrupole_coupling_size_MHz": 59.8, "highest_NQR_line_MHz": 30.0}, "F1": {"Vzz_1e21_V_per_m2": 8.92, "asymmetry": 0.13}, "F2": {"Vzz_1e21_V_per_m2": 8.36, "asymmetry": 0.02}, "F3": {"Vzz_1e21_V_per_m2": 10.0, "asymmetry": 0.06}}}, "ground_state": {"method": "r²SCAN", "program": "dft", "energy_above_hull_meV_per_atom": 30, "magnetic_order": "none"}, "notes_on_the_results": {"notes": ["By Löwdin's projections, Bi's p orbital along the axis of Vzz holds 0.55 electrons, and the two across it 0.46 each on average. These counts move charge from anions to cations, so they compare only between sites with like neighbours, and to about 0.03 electron. In our tests an imbalance of under 0.2 electron followed the gradient poorly.", "Where the asymmetry is near 1, Vzz's sign and axis say little.", "The remaining notes are on the crystal's structure and ground state.", "The crystal's relaxation began in space group P-1 with 12 atoms in the primitive cell, and ended within 0.03 Å of the higher symmetry of space group C2/m."]}, "run_times": {"this_property": ["r²SCAN single point with electric field gradients (12 atoms, 144 k-points, 800 eV cutoff): 36 s on 16 vCPUs (Intel Xeon).", "r²SCAN single point (12 atoms, 144 k-points): 40 s on 16 vCPUs (Intel Xeon).", "Together these used 20 vCPU-minutes."]}}